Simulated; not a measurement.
{"formula": "Ca2PbCl6", "space_group": "P-31m", "property": "refractive index and optical absorption", "method": {"name": "r²SCAN with spin–orbit coupling, by independent particles, with the shift that would give HSE06's gap without the coupling, and without excitons, local fields or phonons", "program": "dft", "known_error": "In our tests it missed 15 measured gaps of compounds of Tl, Pb or Bi by 0.4 eV on average, mostly too low, and eight refractive indices were 4% too high."}, "notes": ["Each transition is smeared by 0.1 eV, which limits how well an onset is placed.", "In our tests on five halides of Tl or Pb, HSE06's gap with the coupling was 0.4 to 1.0 eV narrower than the measured one.", "The remaining notes are on the crystal's structure and ground state.", "Without spin–orbit coupling, the gap in r²SCAN+rVV10 of a halide of Tl or Pb is typically about 10% too narrow.", "With spin–orbit coupling a gap in r²SCAN+rVV10 is usually too narrow, so it needn't be nearer the real one than the gap without."], "values": {"refractive_index_at_long_wavelengths": 1.82, "electronic_permittivity": 3.3, "refractive_index_at_589_nm": 1.86, "refractive_index_at_589_nm_by_polarisation": {"across c": 1.87, "along c": 1.84}, "birefringence_at_long_wavelengths": 0.029, "birefringence_at_589_nm": 0.031, "abbe_number": 24, "onset_of_direct_absorption_at_1_per_μm_eV": 4.34, "onset_above_band_gap_eV": 0.09, "onset_of_direct_absorption_at_10_per_μm_eV": 4.6, "direct_absorption_at_589_nm_per_μm": 0, "efficiency_of_an_ideal_solar_cell_0.5_μm_thick_by_direct_absorption_percent": 0.0}, "structure": {"cell": {"a": 6.997, "c": 6.094}, "sites": [["Ca", "2c", "1/3", "2/3", 0], ["Pb", "1b", 0, 0, 0.5], ["Cl", "6k", 0.3494, 0, 0.2447]], "relaxed_in": "r²SCAN+rVV10", "starting_structure": "a calculated one from the Alexandria database"}, "ground_state": {"method": "r²SCAN+rVV10", "program": "dft", "energy_above_hull_meV_per_atom": 36, "magnetic_order": "none"}, "notes_on_the_results": {"notes": ["Every transition is moved up by 0.55 eV, which without the coupling would make the least direct gap 5.25 eV, as in HSE06. The coupling narrows r²SCAN's least direct gap by 0.94 eV, to 3.76 eV, which the shift makes 4.31 eV. It narrows r²SCAN's band gap by 1.00 eV, and the same change turns the 5.25 eV in HSE06 into 4.25 eV.", "All polarisations reach 1 per μm together, at 4.34 eV.", "Up to 11 eV, the mean ε₂, smoothed by 0.1 eV, has peaks of 2.6 at 4.8 eV, 4.0 at 6.2 eV, 3.5 at 7.7 eV and 3.4 at 10.2 eV.", "Without the coupling, by the same functional and shift, absorption would reach 1 per μm at 5.32 eV, which is 0.07 eV above its band gap of 5.25 eV; the spread between polarisations would be 0.20 eV; the index at 589 nm would be 1.84; the Abbe number would be 29.1; a film's efficiency would be 0.0%."]}, "run_times": {"this_property": ["r²SCAN single point, 2 runs (9 atoms): 8 s (4×4×4 k-mesh) and 12 s (150 k-points) on 4 vCPUs (Intel Xeon).", "r²SCAN single point with band energies, 2 runs (9 atoms, 4×4×4 k-mesh): 6 s (bands at 48 k-points) and 6 s (bands at 24 k-points) on 4 vCPUs (AMD EPYC).", "HSE06 single point with band energies (9 atoms, 3×3×3 k-mesh, bands at 6 k-points): 22 s on 16 vCPUs (Intel Xeon).", "r²SCAN+SOC single point with band energies (9 atoms, 4×4×4 k-mesh, with a search for the band edges over many further k-points): 7 s on 16 vCPUs (AMD EPYC).", "r²SCAN+SOC single point with independent-particle optics (9 atoms, 80 k-points, 5,120-point k-mesh for the optics, 190 bands): 10 min on 16 vCPUs (Intel Xeon).", "r²SCAN single point with independent-particle optics (9 atoms, 80 k-points, 5,120-point k-mesh for the optics, 95 bands): 60 s on 16 vCPUs (Intel Xeon).", "r²SCAN single point with independent-particle optics (9 atoms, 80 k-points, 95 bands, k·p interpolation between the k-points): 96 s on 4 vCPUs (Intel Xeon).", "Together these used 3.2 vCPU-hours."]}}